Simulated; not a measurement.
{"formula": "Tl3InO3", "space_group": "P2_1/m", "property": "orbital make-up of the electronic states", "method": {"name": "r²SCAN+rVV10, with Löwdin's projections of the states", "program": "our DFT code", "known_error": "In our tests on 61 crystals, our DFT code and VASP agreed within 0.05 eV on a centre and 1 point on a share nine times in ten, but another choice of orbitals often changes a share by 10 to 60% of itself, and typically moves a centre by 0.1 eV, or by 0.3 for an early metal's d and 0.7 for a metal's p."}, "notes": ["Our DFT code projects the states on free atoms' orbitals, made orthogonal by Löwdin's method, and our own script averages over energy, so counts and shares are approximate.", "A shell's centre is the mean energy of the middle 80% of its filled states, over all its element's atoms, and its marks are the means around their 10% and 90% points. Its count includes its share of the bonds, so a formally empty shell has one too.", "What a shell has below the lowest energy that is counted, as in the 2s bands of N, O and F, is left out, so its count can be short.", "Energies are from the valence-band top, and states are counted down to −12 eV, or −17 for Tl 6s and In 5s. A shell may have gaps between its marks, so its centre is a mean and needn't be a level. Weight in a distant band can pull a mark far out, and the centre too.", "The shares of the highest filled and the lowest empty state are means over any states that are degenerate with them. Those within 0.3 eV can differ, since a flatter band nearby can outweigh that state.", "The rest of the states lies in shells that aren't named, such as most elements' outer s, or in no orbital, as between the atoms.", "These states are calculated without spin–orbit coupling, which would split In 5p and Tl 6p.", "The remaining notes are on the crystal's structure and ground state.", "The gap of an oxide of Zn, Cd, In or tetravalent Sn in r²SCAN+rVV10 is often half the real one.", "With spin–orbit coupling a gap in r²SCAN+rVV10 is usually too narrow, so it needn't be nearer the real one than the gap without."], "caution": "The crystal's structure or ground state is in some doubt; see the notes after the results.", "values": {"filled_shells": {"Tl 6s": {"electrons_per_atom": 1.6, "centre_eV": -3.89, "lower_mark_eV": -6.4, "upper_mark_eV": -0.5}, "Tl 6p": {"electrons_per_atom": 0.9, "centre_eV": -3.14, "lower_mark_eV": -6.5, "upper_mark_eV": -0.8}, "In 5s": {"electrons_per_atom": 0.6, "centre_eV": -4.98, "lower_mark_eV": -5.7, "upper_mark_eV": -3.9}, "In 5p": {"electrons_per_atom": 0.8, "centre_eV": -3.53, "lower_mark_eV": -5.6, "upper_mark_eV": -1.9}, "O 2p": {"electrons_per_atom": 4.9, "centre_eV": -2.42, "lower_mark_eV": -5.2, "upper_mark_eV": -0.8}}, "shares_within_0.3_eV_of_the_valence_band_top_percent": {"O 2p": 50, "Tl 6s": 38, "Tl 6p": 10, "In 5p": 1, "the rest": 2}, "shares_within_0.3_eV_of_the_conduction_band_bottom_percent": {"Tl 6p": 71, "O 2p": 10, "Tl 6s": 4, "In 5p": 3, "In 5s": 1, "the rest": 11}, "shares_of_the_highest_filled_state_percent": {"O 2p": 55, "Tl 6s": 36, "Tl 6p": 6, "the rest": 2}, "shares_of_the_lowest_empty_state_percent": {"Tl 6p": 77, "O 2p": 7, "In 5p": 4, "Tl 6s": 2, "the rest": 11}}, "structure": {"cell": {"a": 7.548, "b": 3.365, "c": 10.286, "beta": 91.41}, "sites": [["Tl", "2e", 0.1193, 0.25, 0.3588], ["Tl", "2e", 0.6237, 0.25, 0.8693], ["Tl", "2e", 0.6528, 0.25, 0.3566], ["In", "2e", 0.1186, 0.25, 0.894], ["O", "2e", 0.1112, 0.25, 0.6857], ["O", "2e", 0.0797, 0.25, 0.1045], ["O", "2e", 0.6926, 0.25, 0.0969]], "relaxed_in": "r²SCAN+rVV10", "starting_structure": "a calculated one from the Alexandria database"}, "ground_state": {"method": "r²SCAN+rVV10", "program": "our DFT code", "energy_above_hull_meV_per_atom": 0, "magnetic_order": "none"}, "notes_on_the_results": {"notes": ["The remaining notes are on the crystal's structure and ground state.", "The crystal's relaxation moved far from the starting structure."]}, "run_times": {"this_property": ["Our DFT code, r²SCAN+rVV10 single point with density of states (14 atoms, 96 k-points, 816-point k-mesh for the density of states): 47 s on 16 vCPUs (Intel Xeon)."]}}